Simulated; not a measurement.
{"formula": "Sc6Rh5", "space_group": "Immm", "property": "optical response and colour of a metal", "method": {"name": "r²SCAN", "program": "dft", "known_error": "In our tests on 21 metals, its reflectance near 633 nm missed the measured one by 4 percentage points in the median, but by 19 to 28 in copper, TiN and AuAl₂, and in an earlier test by 38 in VN."}, "notes": ["The spectrum is that of independent particles, without local fields or spin–orbit coupling. The free electrons' damping isn't calculated, but taken as 0.1 eV. The transitions between bands are smeared by 0.1 eV, and their lifetimes, which would smooth peaks and dips, are left out.", "A reflectance is a flat surface's at normal incidence, and the colour is that of its mirror reflection in daylight. They and ε are means over polarisations. The film is free-standing and has that mean ε, and the sunlight is AM1.5G. The sphere is far smaller than the wavelength, and a value for a range is a mean over photon energy. The dip is the lowest clear local minimum from 390 to 750 nm, and its place is only rough.", "The lowest plasmon is taken as the first energy at which ε₁ rises through zero with an ε₂ under 2, or under 5 if that zero is sharp. The strongest peak of energy loss can lie far higher. Over 8 eV ε₁ often grazes zero, so the plasmon can be many eV wide, and another zero could have counted. Its energy hasn't been tested against measurement."], "structure": {"cell": {"a": 4.543, "b": 6.318, "c": 13.675}, "sites": [["Sc", "4g", 0, 0.2549, 0], ["Sc", "8l", 0, 0.2464, 0.3348], ["Rh", "2b", 0, 0.5, 0.5], ["Rh", "4i", 0, 0, 0.1642], ["Rh", "4j", 0.5, 0, 0.329]], "relaxed_in": "r²SCAN", "starting_structure": "a calculated one from the Alexandria database"}, "values": {"unscreened_plasma_energy_of_free_electrons_eV": 3.71, "least_unscreened_plasma_energy_over_polarisations_eV": 3.43, "polarisation_of_plasmon_and_onset": "along c", "lowest_plasmon_eV": 11.15, "interband_onset_eV": null, "reflectance_percent": {"450 nm": 35, "550 nm": 41, "633 nm": 51, "650 nm": 54}, "permittivity_at_633_nm": {"ε1": -3.4, "ε2": 10}, "dip_in_reflectance": {"wavelength_nm": 430, "reflectance_percent": 35}, "interband_ε2": {"0.5 eV": 79, "0.75 eV": 59, "1 eV": 43, "1.25 eV": 32, "1.5 eV": 20, "2 eV": 9.9, "3 eV": 9.4, "5 eV": 12}, "plasmonic_quality_−ε1/ε2_at_633_nm": 0.33, "colour_CIELAB": {"L*": 71, "a*": 5, "b*": 8, "C*": 9}, "sunlight_absorbed_by_an_opaque_piece_percent": 43, "daylight_through_a_10_nm_film_percent": 41, "width_of_hyperbolic_range_eV": 0.0, "absorption_of_a_small_sphere_in_water_um2_per_um3": {"400 to 700 nm": 20, "700 to 1350 nm": 5.7}, "mean_interband_ε2_from_800_to_2500_nm": 45}, "ground_state": {"method": "r²SCAN", "program": "dft", "energy_above_hull_meV_per_atom": 30, "magnetic_order": "none"}, "notes_on_the_results": {"notes": ["The free electrons' plasma energy is 3.71 eV (3.4 along a, 3.8 along b and 3.8 along c). The plasmon is given for light polarised along c, where the crystal conducts best. That polarisation's ε₁ first rises through zero at 2.19 eV, but with an ε₂ of 9.4 that is too damped to count as a plasmon. The lowest zero that is sharp, or has little loss, is the plasmon at 11.15 eV.", "Up to 8 eV, the mean ε₂ of the transitions between bands has a local peak of 19 at 4.4 eV. For light polarised along c, the ε₂ of the transitions between bands is already over 1 at 0.3 eV, the lowest energy that is looked at, so no onset is given. A clear window, in which it stays under 1 just above the plasmon, is looked for only where the plasmon lies under 5 eV.", "At 633 nm, by axis, ε is −5.8 + 10i along a, −0.55 + 10i along b and −3.8 + 10i along c. Depending on the polarisation, it reflects 57% along a, 44% along b and 52% along c, a contrast of 13 points.", "Between 0.5 and 5 eV, a small sphere of it in water absorbs with its most prominent peak at 2.44 eV, where its cross-section for each volume is 22 μm² per μm³ and ε is −0.03 + 8.4i for the polarisation that absorbs most. By 5 eV that cross-section has risen further, to 42. The sphere's plasmon needs ε₁ near −3.5 and a small ε₂.", "From 2.00 eV to 2.44 eV, ε₁ is negative for one polarisation and positive for another, and that is the widest of several such stretches. But to count as hyperbolic it has to be larger in size than ε₂ in both, and no such range is 0.05 eV wide. Within that stretch it comes nearest at 2.20 eV, where ε is −2.0 + 9.3i along a, 2.2 + 10i along b and 0.11 + 9.5i along c."]}, "run_times": {"this_property": ["r²SCAN single point with independent-particle optics (11 atoms, 320 k-points, 160-point k-mesh for the optics, 190 bands, k·p interpolation between the k-points): 2.5 min on 4 vCPUs (AMD EPYC)."]}}